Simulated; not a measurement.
{"formula": "Mg3Rh2Al7", "space_group": "C2/c", "property": "electric field gradients and quadrupole couplings", "method": {"name": "r²SCAN", "program": "dft", "known_error": "In our tests on 74 crystals, 83 quadrupole couplings of various elements lay typically 10% from the measured ones, and within 25% four times in five, though small ones can be far off."}, "notes": ["The gradients are for atoms at rest. Vzz is the tensor's principal value of largest size. A coupling is the size of eQVzz/h, for the isotope's tabulated quadrupole moment Q (Stone, IAEA, INDC(NDS)-0833, 2021). A site's number counts its element's sites in the structure's order."], "caution": "Some of these results are doubtful; see the notes after them.", "structure": {"cell": {"a": 9.269, "b": 9.481, "c": 9.71, "beta": 93.78}, "sites": [["Mg", "4e", 0, 0.1429, 0.25], ["Mg", "8f", 0.1998, 0.442, 0.3073], ["Rh", "8f", 0.2459, 0.2773, 0.8489], ["Al", "4e", 0, 0.7606, 0.25], ["Al", "8f", 0.0733, 0.3764, 0.0158], ["Al", "8f", 0.1189, 0.0743, 0.9708], ["Al", "8f", 0.2138, 0.3416, 0.5968]], "relaxed_in": "r²SCAN", "starting_structure": "a guess, made by putting other elements into a known structure and scaling its cell"}, "values": {"sites": {"Mg1": {"Vzz_1e21_V_per_m2": -2.94, "asymmetry": 0.09, "isotope": "25Mg", "quadrupole_coupling_size_MHz": 14.1, "highest_NQR_line_MHz": 4.23}, "Mg2": {"Vzz_1e21_V_per_m2": -2.95, "asymmetry": 0.64, "isotope": "25Mg", "quadrupole_coupling_size_MHz": 14.2, "highest_NQR_line_MHz": 3.98}, "Rh": {"Vzz_1e21_V_per_m2": -1.61, "asymmetry": 0.65}, "Al1": {"Vzz_1e21_V_per_m2": -5.4, "asymmetry": 0.32, "Vzz_axis": "towards a neighbouring Rh", "isotope": "27Al", "quadrupole_coupling_size_MHz": 19.1, "highest_NQR_line_MHz": 5.63}, "Al2": {"Vzz_1e21_V_per_m2": 2.6, "asymmetry": 0.65, "Vzz_axis": "at 87° to its shortest bond (to Rh)", "isotope": "27Al", "quadrupole_coupling_size_MHz": 9.21, "highest_NQR_line_MHz": 2.58}, "Al3": {"Vzz_1e21_V_per_m2": 2.45, "asymmetry": 0.87, "Vzz_axis": "at 87° to its shortest bond (to Rh)", "isotope": "27Al", "quadrupole_coupling_size_MHz": 8.67, "highest_NQR_line_MHz": 2.34}, "Al4": {"Vzz_1e21_V_per_m2": -2.87, "asymmetry": 0.34, "Vzz_axis": "towards a neighbouring Rh", "isotope": "27Al", "quadrupole_coupling_size_MHz": 10.2, "highest_NQR_line_MHz": 2.98}}}, "ground_state": {"method": "r²SCAN", "program": "dft", "energy_above_hull_meV_per_atom": 33, "magnetic_order": "none"}, "notes_on_the_results": {"notes": ["By Löwdin's projections, Al1's p orbital along the axis of Vzz holds 0.90 electrons, and the two across it 0.67 each on average; Al2's p orbital along the axis of Vzz holds 0.69 electrons, and the two across it 0.87 each on average; Al4's p orbital along the axis of Vzz holds 0.95 electrons, and the two across it 0.79 each on average. These counts move charge from anions to cations, so they compare only between sites with like neighbours, and to about 0.03 electron. In our tests such counts followed large changes of a gradient, but not always those of about 10%.", "At Mg1, Mg2 and Rh, a coarser mesh of k-points may change the gradient by up to a quarter, or by 0.04 × 10²¹ V/m² where it is small.", "Where the asymmetry is near 1, Vzz's sign and axis say little."]}, "run_times": {"this_property": ["r²SCAN single point with electric field gradients, 2 runs (24 atoms): 13 s (216 k-points) and 25 s (500 k-points) on 16 vCPUs (AMD EPYC).", "r²SCAN single point (24 atoms, 216 k-points): 29 s on 16 vCPUs (AMD EPYC).", "Together these used 18 vCPU-minutes."]}}